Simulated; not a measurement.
{"formula": "La8SbP3Te4", "space_group": "R-3m", "property": "orbital make-up of the electronic states", "method": {"name": "r²SCAN+rVV10, with Löwdin's projections of the states", "program": "our DFT code", "known_error": "In our tests on 61 crystals, our DFT code and VASP agreed within 0.05 eV on a centre and 1 point on a share nine times in ten, but another choice of orbitals often changes a share by 10 to 60% of itself, and typically moves a centre by 0.1 eV, or by 0.3 for an early metal's d and 0.7 for a metal's p."}, "notes": ["Our DFT code projects the states on free atoms' orbitals, made orthogonal by Löwdin's method, and our own script averages over energy, so counts and shares are approximate.", "A shell's centre is the mean energy of the middle 80% of its filled states, over all its element's atoms, and its marks are the means around their 10% and 90% points. Its count includes its share of the bonds, so a formally empty shell has one too.", "Energies are from the Fermi level, and states are counted down to −12 eV, or −17 for La 5d, Sb 5s, Sb 5p, P 3p, Te 5s and Te 5p. A shell may have gaps between its marks, so its centre is a mean and needn't be a level. Weight in a distant band can pull a mark far out, and the centre too.", "Densities of states are of both spins, and are converged to about 5%, except beside narrow peaks and in dips. Those at the Fermi level are averaged over about 0.1 eV, so beside a steep edge they take in its tail.", "The rest of the states lies in shells that aren't named, such as most elements' outer s, or in no orbital, as between the atoms. Most metals' empty p shells aren't projected on, so their neighbours' counts and shares take in part of that weight.", "The d shell of La is wide enough to take in part of the neighbours' states, so its weight in the filled states and at the Fermi level can be too high.", "The f shell of La is empty in the free atom, so its count is mixed in from other states, and its weight in the filled states and at the Fermi level depends much on the projection.", "These states are calculated without spin–orbit coupling, which would split Sb 5p and Te 5p."], "structure": {"cell": {"a": 8.843, "c": 22.323}, "sites": [["La", "6c", 0, 0, 0.2613], ["La", "18h", 0.16, 0.84, 0.592], ["Sb", "3a", 0, 0, 0], ["P", "9e", 0.5, 0, 0], ["Te", "3b", 0, 0, 0.5], ["Te", "9d", 0.5, 0, 0.5]], "relaxed_in": "r²SCAN+rVV10", "starting_structure": "a calculated one from the Alexandria database"}, "values": {"filled_shells": {"La 5d": {"electrons_per_atom": 2.1, "centre_eV": null, "lower_mark_eV": null, "upper_mark_eV": -0.4}, "La 4f": {"electrons_per_atom": 0.2, "centre_eV": -2.22, "lower_mark_eV": -4.9, "upper_mark_eV": -0.2}, "Sb 5s": {"electrons_per_atom": 1.4, "centre_eV": -9.24, "lower_mark_eV": -9.3, "upper_mark_eV": -9.0}, "Sb 5p": {"electrons_per_atom": 3.6, "centre_eV": -2.36, "lower_mark_eV": -3.5, "upper_mark_eV": -1.9}, "P 3p": {"electrons_per_atom": 3.8, "centre_eV": -2.63, "lower_mark_eV": -3.5, "upper_mark_eV": -2.2}, "Te 5s": {"electrons_per_atom": 1.6, "centre_eV": -11.82, "lower_mark_eV": -12.1, "upper_mark_eV": -11.5}, "Te 5p": {"electrons_per_atom": 4.4, "centre_eV": -3.54, "lower_mark_eV": -4.4, "upper_mark_eV": -2.4}}, "states_at_the_fermi_level_per_eV_per_atom": 0.41, "mean_states_per_eV_per_atom_in_ranges_from_the_fermi_level": {"−1.5 to 0 eV": 0.17, "−0.3 to 0 eV": 0.42, "0 to 0.3 eV": 0.41, "0 to 1.5 eV": 0.82}, "shares_at_the_fermi_level_percent": {"La 5d": 77, "La 4f": 11, "Te 5p": 4, "P 3p": 2, "Sb 5p": 1, "the rest": 4}, "states_at_the_fermi_level_per_eV_per_atom_of_its_element": {"La 5d": 0.63, "La 4f": 0.088, "Sb 5s": 0.002, "Sb 5p": 0.079, "P 3p": 0.049, "Te 5s": 0.002, "Te 5p": 0.07}}, "ground_state": {"method": "r²SCAN+rVV10", "program": "our DFT code", "energy_above_hull_meV_per_atom": 16, "magnetic_order": "none"}, "notes_on_the_results": {"notes": ["Part of La 5d lies far down, among the s bands, which pull its lower mark down to −8.1 eV, and can pull its centre too, which comes out at −2.92 eV, so neither is given as a value.", "Within 1.5 eV of the Fermi level the density of states, per eV and atom and averaged over about 0.1 eV, is highest (2.26) at the upper end of that range. Unaveraged, it is under 0.002, as in a gap or a very light band, from about −1.56 to −1.11 eV."]}, "run_times": {"this_property": ["Our DFT code, r²SCAN+rVV10 single point with density of states (16 atoms, 5×5×5 k-mesh, 9×9×9 k-mesh for the density of states): 53 s on 16 vCPUs (AMD EPYC)."]}}